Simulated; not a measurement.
{"formula": "TaRuAs", "space_group": "F-43m", "property": "point defect", "of": {"defect": "interstitial H"}, "method": {"name": "HSE06 supercell at one k-point, with the atoms held where r²SCAN left them after a search in PBEsol, and corrected for its size", "program": "VASP 6.6.1, with our DFT code for the band gap and the permittivities, and pydefect 0.10.1 for the correction", "known_error": "Hydrogen's levels were 0.09 eV from measured ones on average in eight semiconductors."}, "notes": ["Charges from +1 to −1 were calculated, in a supercell of 48 atoms whose images lie 10.3 Å apart. There, at one mean-value k-point, away from Γ, VASP relaxed twelve defect structures with PBEsol, and then, with r²SCAN, the best at each charge that the defect held. A relaxation stops, often at its first step in the second functional, once it is predicted to gain under 4 meV more in the first or 8 meV in the second, and that gain is counted. One that runs out of steps may have up to 50 meV left. The size correction (after Kumagai and Oba) uses a static permittivity of 29.", "Only its likeliest places were calculated, so a lower one may have been missed. Only the nearest neighbours are listed, so longer bonds may be left out."], "caution": "Some of these results are doubtful; see the notes after them.", "values": {"host_band_gap_eV": 1.33, "stable_charges": [1, -1], "transition_levels": [{"charges": "+1/-1", "above_valence_band_eV": 1.22, "below_conduction_band_eV": 0.11}]}, "structure": {"cell": {"a": 5.934}, "sites": [["Ta", "4a", 0, 0, 0], ["Ru", "4c", 0.25, 0.25, 0.25], ["As", "4b", 0.5, 0.5, 0.5]], "relaxed_in": "r²SCAN", "starting_structure": "a calculated one from the Alexandria database"}, "ground_state": {"method": "r²SCAN", "program": "our DFT code", "energy_above_hull_meV_per_atom": 0, "magnetic_order": "none"}, "notes_on_the_results": {"notes": ["VASP then ran HSE06 on two of the defect's structures and on the perfect cell, with the atoms held. Those are the states that were stable in r²SCAN or might become so, and the hybrid hasn't tested any other charge. The valence-band top is the perfect cell's highest level, moved by r²SCAN's step from its k-point to the true top, and the gap of 1.3 eV is HSE06's by our DFT code. These values leave out spin–orbit coupling, which narrows the ground state's gap by 0.02 eV.", "As the Fermi level rises through the gap, the defect's charge goes from +1 to −1. (+1/−1) lies 1.22 eV above the valence-band top and 0.11 eV below the conduction-band bottom. It takes more than one electron at once (negative U), and there the charge 0 lies 0.10 eV higher by a hydrogen-like estimate.", "Counting from the valence-band top, the study from r²SCAN's energies, in the same gap, has (+1/−1) at 1.22 eV.", "At a charge of +1, it has 1 Ru at 1.64 Å. At a charge of −1, it has 4 Ta at 2.40 to 2.53 Å and 4 As at 2.59 to 2.68 Å.", "The level (+1/−1) lies so near the conduction-band bottom that the charge −1 may not be stable.", "The remaining notes are on the crystal's structure and ground state.", "At its size, the gap in r²SCAN is typically 20 to 40% too narrow, by our tests, and can be under half the real one."]}, "run_times": {"this_property": ["Our DFT code, r²SCAN single point (3 atoms, 6×6×6 k-mesh): 5 s on 4 vCPUs (Intel Xeon).", "Our DFT code, HSE06 single point with band energies (3 atoms, 7×7×7 k-mesh, bands at 4 k-points): 38 s on 16 vCPUs (AMD EPYC).", "Our DFT code, r²SCAN single point with band energies (3 atoms, 7×7×7 k-mesh, bands at 4 k-points): 4 s on 4 vCPUs (AMD EPYC).", "Our DFT code, r²SCAN DFPT Γ-point phonons, permittivity and Born charges with their ground state (3 atoms, 432 k-points, further k-points of its own for the field's response): 23 s on 4 vCPUs (AMD EPYC).", "pydefect, finite-size charge corrections, 14 runs: 2 to 3 s each on 4 vCPUs, summing to 37 s.", "Its runs, timed or not, include those on the perfect crystal, and the semilocal search for the defect's structures."]}}